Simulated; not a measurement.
{"material": "amorphous Sb₃₅Te₄₂Se₂₃", "family": "selector and phase-change alloys", "design": {"base": "Te", "second": "Sb", "second_percent": 35, "third": "Se", "third_percent": 23, "fourth": null, "fourth_percent": 0}, "nominal_atomic_percent": {"Sb": 35.0, "Se": 23.0, "Te": 42.0}, "method": "One cell of this glass, which learned potentials quenched from the melt and DFT then relaxed. One cell's values scatter about the glass's. The melts were cooled under a load, which was chosen to bring six trial glasses near their measured densities. So fast a quench leaves more disorder than a real glass has, and the composition may really crystallise or unmix. VASP then calculated the cells in r²SCAN+rVV10 at one k-point, without spin. A cell counts as relaxed if no force is over 0.15 eV/Å. A learned potential proposes how the ions follow a strain or a field, and directions in which it slides are pinned. That can leave one cell's modulus a fifth too high. The moduli are Voigt's averages, an upper bound. Neighbours are counted within 0.4 Å of the sum of their covalent radii but not across four-membered rings, and their means are over the atoms. The mean bond length averages each kind of bond's median. The formation energy is from the elements' crystals and molecules, whose runs had their own cutoff and k-meshes, with no correction. The electrons' responses are plain r²SCAN's. The spectrum is of independent electrons on a finer mesh, with the empty bands raised by HSE06's shift. Tauc's line is fitted where α is 100,000 to 400,000 per cm. The index is at 1550 nm, from that spectrum alone. The index leaves out the defects' absorption, below the Tauc gap or under 0.25 eV in r²SCAN. A nearly gapless cell's index can be a fifth from the others'.", "check_against_measurements": {"summary": "Against measurements on chalcogenide films and glasses, this method's mean error, and its root-mean-square error in a change, were: density 3% low and 4% (32 cases, and 1 with no value); Young's modulus 14% low and 20% (32 cases); index 7% high and 11% (18 cases); dielectric constant κ 4% high and 24% (8 cases, and 2 with no value); Tauc gap 22% low and 29% (27 cases). Over amorphous materials of all sorts, they were 1% high and 2% for 50 bond lengths, and 1% high and 13% for 53 coordination numbers. Between like materials the Tauc gap did no better than predicting no change. There were too few cases to judge dielectric constant κ. No formation energy or thermal conductivity was compared.", "properties": {"density": {"bar": "met", "least_change_taken_as_resolved": "10%"}, "Young's modulus": {"bar": "missed, with an error in a change of 20%, against a bar of 13% and 44% for predicting no change", "least_change_taken_as_resolved": "22%"}, "refractive index": {"bar": "missed, with an error in a change of 11%, against a bar of 3.5% and 22% for predicting no change", "least_change_taken_as_resolved": "13%"}, "mean bond length": {"bar": "missed, with an error in a change of 2.7% among films, against a bar of 2% and 22% for predicting no change", "least_change_taken_as_resolved": "4%"}, "mean coordination number": {"bar": "missed, with an error in a change of 13% (15% among films), against a bar of 10% and 69% for predicting no change", "least_change_taken_as_resolved": "17%"}}, "failed": {"Tauc gap, between like materials": "an error in a change of 29%, against a bar of 9% and 24% for predicting no change"}}, "atoms_in_the_cell": {"Sb": 34, "Se": 22, "Te": 41}, "density_g_per_cm3": 5.61, "youngs_modulus_gpa": 20.115, "mean_coordination": 2.639, "mean_bond_length_angstrom": 2.795, "formation_energy_ev_per_atom": -0.061, "refractive_index": 4.242, "tauc_gap_ev": 0.88, "bulk_modulus_gpa": 17.249, "shear_modulus_gpa": 7.703, "hse06_gap_between_levels_at_gamma_ev": 0.276, "failures": ["It gave no response to a field. Its gap in r²SCAN is under 0.25 eV, which is too narrow for a finite field."], "structure_from_the_learned_potential": {"cubic_cell_side_angstrom": 14.694, "positions_angstrom": {"Sb": [[4.716, 8.852, 4.834], [0.767, 12.077, 0.623], [4.416, 3.002, 14.061], [7.277, 0.647, 7.374], [10.674, 5.717, 1.984], [2.839, 8.2, 0.627], [11.672, 2.023, 10.651], [5.986, 8.331, 8.977], [5.811, 1.781, 3.81], [13.745, 0.802, 6.729], [3.468, 14.587, 12.33], [2.105, 1.815, 2.224], [11.513, 12.115, 12.952], [12.962, 2.304, 1.535], [5.558, 5.073, 6.559], [11.816, 12.4, 2.437], [7.222, 3.423, 10.13], [4.308, 5.26, 2.498], [9.595, 7.106, 10.905], [0.964, 2.734, 9.613], [1.479, 6.636, 10.615], [7.513, 0.647, 0.299], [3.886, 12.815, 3.818], [10.388, 1.274, 4.647], [13.012, 4.963, 12.318], [7.561, 12.606, 4.608], [6.375, 7.88, 13.274], [4.649, 11.808, 9.2], [8.166, 4.56, 13.699], [0.508, 12.203, 9.505], [13.191, 8.218, 9.347], [8.7, 7.806, 5.842], [2.428, 10.158, 12.025], [14.202, 5.818, 3.747]], "Se": [[8.765, 7.154, 14.104], [2.451, 2.222, 12.265], [8.189, 14.511, 2.993], [8.992, 2.05, 8.878], [9.811, 4.369, 11.59], [1.892, 9.987, 9.436], [0.41, 1.33, 0.362], [0.841, 5.491, 12.83], [12.348, 10.719, 9.244], [1.174, 2.29, 7.051], [3.603, 7.762, 11.694], [4.702, 11.339, 11.769], [7.483, 6.293, 8.422], [2.43, 4.37, 0.926], [12.812, 13.351, 0.129], [11.611, 5.737, 4.41], [5.433, 7.686, 0.987], [13.273, 2.323, 12.654], [5.983, 5.435, 12.466], [6.234, 3.65, 1.458], [12.537, 0.043, 3.46], [4.039, 0.513, 0.357]], "Te": [[14.301, 11.329, 3.593], [12.935, 8.844, 3.924], [9.705, 3.082, 2.253], [9.368, 11.335, 14.686], [11.93, 8.214, 12.049], [7.767, 2.88, 5.547], [12.06, 9.237, 1.04], [10.882, 6.973, 8.357], [1.333, 13.999, 3.705], [9.303, 9.167, 3.334], [11.874, 2.891, 6.506], [6.552, 1.62, 12.351], [13.406, 4.564, 9.406], [3.714, 7.32, 7.011], [5.133, 2.096, 8.638], [3.656, 3.598, 4.767], [6.889, 13.534, 9.865], [10.357, 13.99, 6.931], [6.856, 6.334, 4.301], [10.189, 1.324, 14.347], [7.237, 12.793, 13.793], [6.949, 9.866, 6.727], [8.095, 9.761, 10.798], [6.961, 10.569, 2.711], [2.334, 7.649, 3.337], [3.091, 4.709, 9.392], [14.539, 2.919, 3.845], [0.271, 5.775, 6.432], [2.79, 13.948, 9.096], [3.044, 10.999, 5.764], [0.996, 13.111, 12.568], [10.198, 11.692, 5.314], [13.147, 5.218, 0.718], [14.469, 9.542, 14.397], [13.576, 11.572, 7.109], [9.074, 11.893, 9.288], [4.583, 0.013, 5.826], [14.453, 8.565, 6.535], [13.552, 0.227, 9.497], [3.487, 10.945, 0.703], [10.135, 14.457, 11.941]]}}, "structure_relaxed_by_dft": {"cubic_cell_side_angstrom": 14.87, "positions_angstrom": {"Sb": [[4.712, 9.023, 4.857], [0.817, 12.034, 0.643], [4.502, 3.132, 14.144], [7.177, 0.517, 7.457], [10.928, 5.721, 1.813], [2.907, 8.24, 0.616], [11.753, 2.137, 10.764], [6.074, 8.68, 9.096], [5.742, 1.861, 3.913], [13.86, 0.824, 6.889], [3.57, 14.77, 12.554], [2.278, 1.972, 2.14], [11.811, 12.368, 13.152], [13.215, 2.174, 1.695], [5.49, 5.266, 6.666], [11.975, 12.576, 2.457], [7.256, 3.321, 10.083], [4.51, 5.337, 2.457], [9.634, 7.207, 11.061], [0.797, 2.814, 9.807], [1.481, 6.74, 10.693], [7.692, 0.516, 0.462], [4.121, 12.935, 3.883], [10.453, 1.245, 4.742], [13.169, 5.04, 12.506], [7.709, 12.554, 4.5], [6.498, 7.926, 13.368], [4.564, 11.928, 9.308], [8.287, 4.532, 13.768], [0.411, 12.362, 9.709], [13.24, 8.441, 9.554], [8.698, 7.814, 6.153], [2.454, 10.237, 12.182], [14.444, 5.795, 3.781]], "Se": [[8.898, 7.329, 14.13], [2.571, 2.209, 12.343], [8.234, 14.66, 3.042], [8.998, 1.758, 9.022], [9.939, 4.498, 11.672], [1.873, 10.188, 9.578], [0.491, 1.471, 0.337], [0.856, 5.517, 12.88], [12.345, 10.91, 9.334], [1.055, 2.385, 7.254], [3.625, 7.839, 11.735], [4.707, 11.468, 11.873], [7.45, 6.549, 8.512], [2.558, 4.53, 0.87], [13.126, 13.543, 0.234], [11.845, 5.899, 4.254], [5.521, 7.748, 0.914], [13.35, 2.407, 12.774], [6.161, 5.479, 12.525], [6.31, 3.69, 1.448], [12.663, 0.028, 3.635], [4.165, 0.645, 0.299]], "Te": [[14.435, 11.515, 3.709], [13.219, 9.0, 4.033], [9.927, 3.129, 2.372], [9.647, 11.464, 14.834], [12.0, 8.272, 12.191], [7.751, 2.812, 5.678], [12.167, 9.429, 1.196], [10.973, 7.189, 8.472], [1.665, 14.066, 3.075], [9.538, 9.09, 3.533], [11.949, 2.867, 6.583], [6.927, 1.965, 12.614], [13.325, 4.521, 9.504], [3.714, 7.513, 7.059], [5.095, 1.933, 8.859], [3.707, 3.736, 4.812], [6.822, 13.699, 10.007], [10.31, 14.086, 6.907], [6.849, 6.463, 4.45], [10.352, 1.329, 14.691], [7.467, 12.937, 13.988], [7.101, 10.074, 6.834], [8.177, 9.954, 10.989], [7.312, 10.468, 2.613], [2.448, 7.788, 3.363], [2.998, 4.743, 9.452], [14.862, 2.884, 3.942], [0.204, 5.939, 6.516], [2.702, 14.095, 9.291], [3.006, 11.177, 5.776], [1.096, 13.265, 12.848], [10.321, 11.754, 5.331], [13.432, 5.09, 0.693], [14.552, 9.468, 14.596], [13.71, 11.735, 7.285], [9.075, 12.096, 9.479], [4.386, 0.076, 5.837], [14.757, 8.747, 6.621], [13.492, 0.178, 9.616], [3.558, 10.978, 0.586], [10.339, 14.656, 12.255]]}}, "run_times": ["melt and quench on a learned NEP in LAMMPS, and an anneal on PET-MAD-S 1.6, 6 runs (97 to 102 atoms): 911 to 1,499 s each on 4 vCPUs (AMD EPYC).", "r²SCAN+rVV10 relaxation in VASP, 6 runs (97 to 102 atoms): 589 to 3,701 s each on 16 vCPUs (AMD EPYC, Intel Xeon).", "r²SCAN response to a field in VASP, with no result, 2 runs: 60 to 103 s each on 16 vCPUs (AMD EPYC, Intel Xeon).", "r²SCAN+rVV10 elastic constants in VASP, 6 runs (97 to 102 atoms): 818 to 5,073 s each on 16 vCPUs (AMD EPYC, Intel Xeon).", "HSE06 levels in VASP, 4 runs (97 to 102 atoms): 163 to 262 s each on 16 vCPUs (AMD EPYC, Intel Xeon).", "r²SCAN optical spectrum in VASP, 4 runs (97 to 102 atoms): 596 to 1,612 s each on 16 vCPUs (AMD EPYC, Intel Xeon).", "r²SCAN response to a field in VASP, 2 runs (98 to 102 atoms): 1,649 to 2,761 s each on 16 vCPUs (AMD EPYC, Intel Xeon).", "r²SCAN+rVV10 force constants in VASP, 2 runs (98 to 102 atoms): 520 to 736 s each on 16 vCPUs (AMD EPYC, Intel Xeon)."]}